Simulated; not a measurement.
{"formula": "AuAlSe2", "space_group": "Ibam", "property": "point defect", "of": {"defect": "Al vacancy"}, "method": {"name": "r²SCAN+rVV10 supercell at one k-point, searched from several starting structures in PBEsol, corrected for its size, and set against HSE06's band edges", "program": "VASP 6.6.1, with our DFT code for the band edges and the permittivity, and pydefect 0.10.1 for the correction", "known_error": "This sort of defect wasn't checked systematically, but donors' levels deeper than 0.1 eV were 0.4 eV from measured ones on average, and anion vacancies' 0.6 eV, and localised holes were up to 0.8 eV too deep; formation energies were 0.5 eV off for Schottky and Frenkel pairs, nearly all in halides, and a like calculation of neutral oxygen vacancies was 0.8 eV off."}, "notes": ["Charges from +1 to −3 were calculated, in a supercell of 48 atoms whose images lie 11.3 Å apart. There, at one mean-value k-point, away from Γ, VASP relaxed 30 defect structures with PBEsol, and then, with r²SCAN+rVV10, the best at each charge that the defect held. A relaxation stops, often at its first step in the second functional, once it is predicted to gain under 4 meV more in the first or 8 meV in the second, and that gain is counted. One that runs out of steps may have up to 50 meV left. The size correction (after Kumagai and Oba) uses a static permittivity of 5.9 to 9.5 by axis.", "At a charge of −1 or above, the vacancy's holes can bond the anions around it in many ways. So further starting structures brought those anions together, or moved one towards the empty site. The most promising new structures, if any, were also relaxed in r²SCAN+rVV10, and count where it finds them clearly lower. A still lower one isn't ruled out.", "The remaining notes are on the crystal's structure and ground state.", "The gap in r²SCAN+rVV10 is typically 20 to 30% too narrow, by our tests.", "With spin–orbit coupling a gap in r²SCAN+rVV10 is usually too narrow, so it needn't be nearer the real one than the gap without."], "caution": "Some of these results are doubtful; see the notes after them.", "values": {"host_band_gap_eV": 2.03, "stable_charges": [0, -1, -2, -3], "transition_levels": [{"charges": "0/-1", "above_valence_band_eV": 0.07, "below_conduction_band_eV": 1.97, "kind": "shallow acceptor"}, {"charges": "-1/-2", "above_valence_band_eV": null, "below_conduction_band_eV": null}, {"charges": "-2/-3", "above_valence_band_eV": 1.18, "below_conduction_band_eV": 0.86}], "formation_energy_with_fermi_level_at_valence_band_top_eV": {"0": 2.41, "-1": 2.47, "-2": 2.97, "-3": 4.15}, "formation_energy_with_fermi_level_in_mid_gap_eV": 0.94, "growth_for_these_energies": {"favours_the_defect": "most", "chemical_potentials_from_elements_at_0_K_eV": {"Al": -2.23}, "in_equilibrium_with": ["elemental Au", "solid AuSe from the Materials Project", "solid Al₂Se₃ (structure by analogy)"]}, "unpaired_electrons": {"-1": 0, "-2": 1, "-3": 0}, "capture_of_a_carrier": {"charge_before": -2, "captures": "electron", "zero_phonon_line_eV": 0.86, "relaxation_energy_eV": 0.28, "mean_phonon_energy_meV": 20, "huang_rhys_factor": 14.1, "classical_barrier_to_nonradiative_capture_eV": 0.31, "emission_peak_if_radiative_eV": 0.58, "emission_width_at_300_K_eV": 0.29}}, "structure": {"cell": {"a": 6.598, "b": 9.407, "c": 6.189}, "sites": [["Au", "4c", 0, 0, 0], ["Al", "4b", 0.5, 0, 0.25], ["Se", "8j", 0.1911, 0.3551, 0]], "relaxed_in": "r²SCAN+rVV10", "starting_structure": "a guess, made by putting other elements into another crystal's structure, and relaxing or resizing it with learned potentials"}, "ground_state": {"method": "r²SCAN+rVV10", "program": "our DFT code", "energy_above_hull_meV_per_atom": 1, "magnetic_order": "none"}, "notes_on_the_results": {"notes": ["Aligned by the mean electrostatic potential, HSE06's valence-band top lies 0.30 eV below r²SCAN+rVV10's, and its conduction-band bottom 0.14 eV above r²SCAN+rVV10's, whose gap is 1.60 eV with the supercell's settings. These values leave out spin–orbit coupling, which narrows the ground state's gap by 0.13 eV. Unless it is said below, a deep level stays put while those edges move, so its depth changes by that edge's shift.", "The level (0/−1) is shallow: no deeper state of its hole was found by a search that began in PBEsol, and a hydrogen-like model with a calculated band mass of 0.31 free-electron masses binds it by roughly 0.066 eV. The level (−1/−2) isn't settled, since if the localised hole comes out too deep, it comes out too near the valence band. The crossing (−1/−3) doesn't depend on that, and lies 0.84 eV above the valence-band top. At the level (−2/−3) the hole is localised on a pair of Se that were 3.95 Å apart, though it is at the point of spreading. Its energy is taken from the orbital that it empties, in the distorted cell with that orbital filled, since r²SCAN would spread it out, and moves with the valence-band top from r²SCAN to HSE06.", "At a charge of −3, its 4 nearest Se (at first 2.42 Å away) move about 0.15 Å outwards. At a charge of −1, its 4 nearest Se (at first 2.42 Å away) move by up to 0.2 Å outwards and 0.6 Å inwards, and two Se have formed a bond of 2.49 Å. At a charge of −2 the defect has the localised hole. It is shared by two Se, which close from 3.95 to 3.58 Å and hold 36% and 31% of its orbital.", "At a charge of −2 the defect can capture an electron from the conduction-band bottom, which frees 0.86 eV. The atoms then move, by 4.3 amu^½ Å in mass-weighted distance, and give 0.28 eV to phonons, so the emission peaks at 0.58 eV. Of that relaxation, 0.06 eV is the correction for the cell's size, mostly for the ions' polarisation beyond it. The motion and its forces are only those within the cell. By the forces that set off that motion, the phonons' mean energy is 20 meV, and so the Huang–Rhys factor is 14. That makes the band 0.17 eV wide at half its height in the cold, and 0.29 eV at 300 K. The two states' parabolas cross 0.31 eV up, which is the classical barrier to capture without light. Any error in HSE06's gap passes into these energies. Stiff modes rule the phonons' mean energy, so the Huang–Rhys factor is a lower bound. In our tests in GaN, this method's emission peaks were 0.15 to 0.9 eV too low.", "These further numbers aren't settled. A state at a charge of 0 isn't counted, since this method can't put a further, loosely held hole on the same footing as the trapped first one. If it is counted, then by r²SCAN+rVV10's own states, at +1, 0, −1, −2 and −3, without the trapped one, (0/−1) lies 0.10 eV above the valence-band top.", "These numbers aren't settled, and are only for information. Counted from the valence-band top, the runs put the level (−1/−2) at 0.50 eV.", "With the Fermi level less than 0.65 eV below the conduction-band bottom its energy is below zero, so it would form until it had pushed the Fermi level back.", "The size correction reaches 2.6 eV, so the energy at a charge of −3 is less sure.", "The remaining notes are on the crystal's structure and ground state.", "Only estimates put some other structures of this formula higher, so one may still be lower. They rest partly on a stored DFT result in our DFT code's r²SCAN+D4, shifted by a fit to the scale of our DFT code's r²SCAN+rVV10, and partly on a structure that a learned potential relaxed, and DFT didn't."]}, "run_times": {"this_property": ["Our DFT code, r²SCAN single point, 2 runs (8 atoms): 5 s (48 k-points) and 9 s (192 k-points) on 4 vCPUs (AMD EPYC).", "Our DFT code, r²SCAN single point with band energies, 5 runs (8 atoms, 48 k-points): from 5 s (bands at 7 k-points) to 16 s (bands at 76 k-points) on 4 vCPUs (AMD EPYC), summing to 38 s.", "Our DFT code, HSE06 single point with band energies (8 atoms, 48 k-points, bands at 2 k-points): 20 s on 16 vCPUs (AMD EPYC).", "Our DFT code, r²SCAN single point with band energies (8 atoms, 5×5×5 k-mesh, bands at 4 k-points): 9 s on 4 vCPUs (Intel Xeon).", "Our DFT code, r²SCAN DFPT Γ-point phonons, permittivity and Born charges with their ground state (8 atoms, 72 k-points, further k-points of its own for the field's response): 40 s on 16 vCPUs (Intel Xeon).", "pydefect, finite-size charge corrections, 43 runs: 1 to 6 s each on 4 vCPUs, summing to 1.8 min.", "Its runs, timed or not, include those on the perfect crystal, and any on an element, but not those behind its hull of competing phases."]}}